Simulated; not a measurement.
{"material": "amorphous Zr₅₉Nb₁₁Te₃₀ oxide", "family": "optical oxide films and glasses", "design": {"base": "Zr", "second": "Te", "second_percent": 30, "third": "Nb", "third_percent": 11, "fourth": null, "fourth_percent": 0}, "nominal_atomic_percent": {"Nb": 3.6, "O": 67.27, "Te": 9.82, "Zr": 19.31}, "method": "One cell of this glass, which learned potentials quenched from the melt and DFT then relaxed. One cell's values scatter about the glass's. Springs kept the hot anions from pairing. So fast a quench leaves more disorder than a real glass has, and the composition may really crystallise or unmix. VASP then calculated the cells in r²SCAN+rVV10 at one k-point, without spin. A cell counts as relaxed if no force is over 0.15 eV/Å. A learned potential proposes how the ions follow a strain or a field, and directions in which it slides are pinned. That can leave one cell's modulus a fifth too high. The moduli are Voigt's averages, an upper bound. Neighbours are counted within 1.32 times the cation's usual distance to its three nearest anions, and their means are over the cations. The mean bond length averages each kind of bond's median. The formation energy is from the elements' crystals and molecules, whose runs had their own cutoff and k-meshes, with no correction. The electrons' responses are plain r²SCAN's. The spectrum is of independent electrons on a finer mesh, with the empty bands raised by HSE06's shift. Tauc's line is fitted where α is 30,000 to 200,000 per cm, and no gap is given where it ends well below the cells' lowest transitions. The index is at 633 nm, from ε∞ in a finite field, with that spectrum's dispersion.", "check_against_measurements": {"summary": "Against measurements on dense films and bulk glasses of oxides and oxynitrides, this method's mean error, and its root-mean-square error in a change, were: density 1% low and 5% (45 cases); Young's modulus 18% low and 21% (29 cases); index 1% high and 3% (34 cases); dielectric constant κ 3% low and 37% (76 cases); Tauc gap 13% low and 23% (31 cases, and 1 with no value). Over amorphous materials of all sorts, they were 1% high and 2% for 50 bond lengths, and 1% high and 13% for 53 coordination numbers. No formation energy or thermal conductivity was compared.", "properties": {"density": {"bar": "met", "least_change_taken_as_resolved": "12%"}, "Young's modulus": {"bar": "missed, with an error in a change of 21% (23% among films), against a bar of 11% and 64% for predicting no change", "least_change_taken_as_resolved": "26%"}, "refractive index": {"bar": "missed, with an error in a change of 4.1% among films, against a bar of 3.5% and 19% for predicting no change", "least_change_taken_as_resolved": "7%"}, "dielectric constant κ": {"bar": "missed, with an error in a change of 37% (45% among films), against a bar of 15% and 90% for predicting no change", "least_change_taken_as_resolved": "57%"}, "Tauc gap": {"bar": "missed, with an error in a change of 23%, against a bar of 9% and 39% for predicting no change", "least_change_taken_as_resolved": "26%"}, "mean bond length": {"bar": "missed, with an error in a change of 2.7% among films, against a bar of 2% and 22% for predicting no change", "least_change_taken_as_resolved": "4%"}, "mean coordination number": {"bar": "missed, with an error in a change of 13% (15% among films), against a bar of 10% and 69% for predicting no change", "least_change_taken_as_resolved": "17%"}}}, "known_limit": "In the comparison with measurements, five of nine films with much La or Zr had a calculated κ of 1.6 to 1.8 times the measured one, though two of LaLuO₃ had a third too little. So a rise in κ that comes from adding either may not be real.", "atoms_in_the_cell": {"Nb": 4, "O": 70, "Te": 10, "Zr": 20}, "density_g_per_cm3": 5.21, "youngs_modulus_gpa": 88.062, "mean_coordination": 5.588, "mean_bond_length_angstrom": 2.077, "formation_energy_ev_per_atom": -2.81, "static_dielectric_constant": 18.487, "refractive_index": 2.149, "tauc_gap_ev": 3.958, "bulk_modulus_gpa": 75.433, "shear_modulus_gpa": 33.729, "electronic_dielectric_constant": 4.413, "hse06_gap_between_levels_at_gamma_ev": 3.721, "failures": [], "structure_from_the_learned_potential": {"cubic_cell_side_angstrom": 11.309, "positions_angstrom": {"Nb": [[8.089, 0.299, 4.881], [9.393, 7.051, 9.236], [8.677, 6.286, 3.153], [10.501, 5.246, 0.728]], "O": [[8.85, 7.201, 7.364], [9.758, 0.055, 8.593], [11.279, 1.325, 10.397], [2.208, 6.27, 9.747], [9.085, 10.336, 5.891], [10.975, 6.325, 8.348], [6.606, 10.27, 10.464], [2.61, 0.586, 10.45], [0.741, 2.81, 4.608], [7.525, 7.62, 9.484], [8.731, 10.669, 3.01], [3.567, 4.677, 8.196], [3.529, 4.616, 4.81], [1.658, 6.185, 6.729], [3.601, 9.163, 9.946], [1.989, 3.465, 6.73], [9.379, 5.584, 10.494], [5.362, 3.478, 9.542], [9.423, 10.629, 0.483], [4.356, 1.123, 2.755], [10.068, 8.632, 9.813], [4.43, 5.908, 2.685], [8.369, 1.689, 6.063], [7.068, 1.6, 3.673], [8.305, 2.757, 9.581], [0.325, 9.379, 3.044], [2.55, 1.1, 7.551], [11.276, 3.698, 8.937], [10.545, 5.862, 2.625], [8.853, 2.002, 1.602], [0.833, 10.397, 8.559], [8.622, 7.851, 2.112], [0.123, 8.676, 6.497], [3.216, 4.668, 0.44], [6.492, 10.947, 1.877], [8.897, 4.088, 3.999], [8.631, 4.755, 1.365], [2.34, 3.152, 9.667], [9.815, 1.309, 4.08], [2.468, 7.767, 1.786], [0.873, 11.209, 5.297], [6.102, 5.733, 10.931], [2.7, 9.286, 4.331], [0.113, 3.769, 0.473], [5.077, 6.845, 8.726], [0.362, 6.795, 0.545], [1.722, 5.159, 2.832], [6.262, 11.282, 5.367], [4.141, 7.203, 0.009], [3.911, 9.943, 1.602], [11.131, 1.546, 6.852], [4.992, 2.45, 6.493], [3.992, 7.391, 5.532], [0.914, 6.939, 4.56], [3.043, 1.29, 4.845], [1.042, 9.523, 11.175], [5.686, 3.584, 3.955], [10.919, 4.851, 5.735], [7.509, 5.106, 8.758], [6.633, 7.842, 5.892], [2.994, 9.446, 7.161], [6.237, 8.38, 0.836], [9.198, 6.939, 4.763], [6.423, 3.235, 0.967], [5.906, 9.327, 8.141], [9.197, 3.66, 7.235], [6.94, 5.574, 3.162], [5.61, 8.503, 3.572], [6.677, 5.015, 6.427], [4.802, 0.494, 8.761]], "Te": [[1.643, 2.084, 11.064], [5.186, 8.908, 5.38], [7.32, 3.548, 7.673], [6.534, 11.014, 8.696], [1.673, 10.623, 3.553], [4.859, 0.234, 1.188], [5.347, 5.385, 4.595], [9.952, 0.659, 2.205], [3.346, 4.347, 2.249], [1.616, 1.733, 6.001]], "Zr": [[6.77, 6.812, 7.621], [7.376, 4.288, 10.879], [5.582, 8.257, 10.153], [5.176, 1.641, 4.664], [1.449, 4.939, 8.423], [2.139, 8.106, 6.073], [7.451, 3.318, 2.645], [1.547, 4.88, 5.0], [2.871, 10.627, 8.779], [10.583, 6.779, 6.304], [7.842, 9.604, 1.313], [10.898, 10.452, 10.257], [4.308, 5.309, 10.044], [4.564, 7.975, 1.939], [0.722, 7.377, 2.606], [9.903, 3.054, 5.307], [10.761, 10.618, 6.962], [4.007, 2.705, 8.196], [2.185, 7.865, 10.995], [10.071, 2.233, 8.773]]}}, "structure_relaxed_by_dft": {"cubic_cell_side_angstrom": 11.354, "positions_angstrom": {"Nb": [[8.053, 0.38, 4.805], [9.409, 7.024, 9.182], [8.742, 6.33, 3.081], [10.534, 5.302, 0.654]], "O": [[8.87, 7.201, 7.311], [9.626, 11.279, 8.665], [11.297, 1.309, 10.394], [2.257, 6.245, 9.772], [8.956, 10.474, 5.901], [10.982, 6.287, 8.356], [6.846, 10.228, 10.573], [2.622, 0.613, 10.739], [0.779, 2.846, 4.704], [7.565, 7.73, 9.413], [8.771, 10.75, 2.927], [3.653, 4.583, 8.344], [3.645, 4.716, 4.973], [1.723, 6.1, 6.816], [3.778, 9.233, 10.117], [2.108, 3.387, 6.817], [9.344, 5.637, 10.516], [5.553, 3.593, 9.726], [9.539, 10.711, 0.453], [4.367, 1.188, 2.786], [10.095, 8.579, 9.867], [4.455, 5.983, 2.596], [8.183, 1.828, 5.915], [6.999, 1.618, 3.549], [8.273, 2.843, 9.461], [0.314, 9.151, 2.842], [2.877, 1.05, 7.85], [11.343, 3.608, 8.817], [10.635, 5.833, 2.564], [8.825, 2.036, 1.502], [0.706, 10.794, 8.397], [8.656, 7.891, 2.026], [0.107, 8.644, 6.568], [3.306, 4.595, 0.421], [6.482, 10.911, 1.914], [8.992, 4.122, 3.989], [8.697, 4.818, 1.355], [2.32, 3.097, 9.755], [9.745, 1.398, 3.983], [2.496, 7.826, 1.707], [0.435, 10.919, 4.98], [6.225, 5.908, 10.941], [2.56, 9.18, 4.466], [0.071, 3.816, 0.321], [5.1, 6.896, 8.769], [0.405, 6.806, 0.503], [1.864, 5.108, 2.862], [6.217, 11.313, 5.247], [4.177, 7.179, 11.346], [3.896, 10.016, 1.707], [10.661, 1.508, 6.83], [5.092, 2.385, 6.66], [4.142, 7.489, 5.885], [0.963, 6.843, 4.635], [3.185, 1.306, 4.994], [1.258, 9.566, 10.511], [5.819, 3.69, 4.146], [11.013, 4.841, 5.789], [7.578, 5.275, 8.694], [6.726, 8.225, 5.942], [2.804, 9.369, 7.483], [6.245, 8.419, 0.886], [9.303, 6.969, 4.699], [6.389, 3.462, 1.078], [5.875, 9.43, 8.266], [9.203, 3.744, 7.194], [7.035, 5.641, 3.181], [5.442, 8.534, 3.682], [6.455, 5.239, 6.44], [5.023, 0.577, 9.173]], "Te": [[1.558, 2.105, 11.152], [5.141, 9.088, 5.455], [7.4, 3.644, 7.75], [6.645, 11.043, 8.848], [1.519, 10.43, 3.542], [4.857, 0.231, 1.272], [5.412, 5.488, 4.745], [9.946, 0.724, 2.143], [3.527, 4.379, 2.233], [1.773, 1.594, 6.209]], "Zr": [[6.742, 7.037, 7.587], [7.335, 4.351, 10.919], [5.655, 8.269, 10.238], [5.199, 1.715, 4.732], [1.526, 4.842, 8.462], [2.163, 8.039, 6.244], [7.517, 3.384, 2.715], [1.606, 4.744, 5.063], [2.692, 10.625, 9.064], [10.621, 6.766, 6.273], [7.893, 9.674, 1.236], [10.807, 10.476, 10.114], [4.38, 5.375, 10.088], [4.574, 8.02, 1.953], [0.858, 7.182, 2.649], [10.029, 3.046, 5.325], [10.734, 10.665, 6.81], [4.177, 2.592, 8.386], [2.243, 7.856, 10.973], [10.108, 2.155, 8.692]]}}, "run_times": ["melt and quench on the learned potential PET-MAD-S 1.6 (with VASP's single points, to correct its pressure), 6 runs (97 to 104 atoms): 9,158 to 13,725 s each on 4 vCPUs (AMD EPYC).", "r²SCAN+rVV10 relaxation in VASP, 6 runs (97 to 104 atoms): 466 to 2,349 s each on 16 vCPUs (AMD EPYC, Intel Xeon).", "r²SCAN response to a field in VASP, 4 runs (97 to 104 atoms): 1,538 to 3,711 s each on 16 vCPUs (AMD EPYC, Intel Xeon).", "r²SCAN+rVV10 force constants in VASP, 4 runs (97 to 104 atoms): 583 to 966 s each on 16 vCPUs (AMD EPYC, Intel Xeon).", "r²SCAN+rVV10 elastic constants in VASP, 5 runs (97 to 104 atoms): 833 to 1,374 s each on 16 vCPUs (AMD EPYC, Intel Xeon).", "HSE06 levels in VASP, 4 runs (97 to 104 atoms): 164 to 685 s each on 16 vCPUs (AMD EPYC, Intel Xeon).", "r²SCAN optical spectrum in VASP, 4 runs (97 to 104 atoms): 694 to 1,645 s each on 16 vCPUs (AMD EPYC).", "r²SCAN+rVV10 elastic constants in VASP, with no result: 1,642 s on 16 vCPUs (AMD EPYC)."]}